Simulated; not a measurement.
{"formula": "MnF2", "space_group": "P4_2/mnm", "property": "quasiparticle band gap", "method": {"name": "G₀W₀ from r²SCAN, without phonons or spin–orbit coupling, but for the values that name the coupling", "program": "VASP 6.6.1", "known_error": "In our tests on 16 magnetic insulators of 3d metals, G₀W₀ from r²SCAN missed the measured gap, mostly an optical one, by 0.35 eV on average and by 1.1 at worst, and was usually too narrow."}, "notes": ["The d orbitals of Mn are filled as in the ground state, but neither r²SCAN nor G₀W₀ has a U.", "Excitations within a partly filled d shell can absorb light far below this gap.", "VASP gives the quasiparticle levels, in the ground state's magnetic order, and our own scripts extrapolate them in k-points and basis and interpolate them between k-points.", "The remaining notes are on the crystal's structure and ground state.", "r²SCAN+U can choose the wrong magnetic order, or give one to a crystal that really has none."], "caution": "Some of these results are doubtful; see the notes after them.", "structure": {"cell": {"a": 4.887, "c": 3.319}, "sites": [["Mn", "2a", 0, 0, 0], ["F", "4f", 0.3051, 0.3051, 0]], "relaxed_in": "r²SCAN+U (U = 1.7 eV on Mn)", "starting_structure": "a measured one from the Crystallography Open Database"}, "values": {"band_gap_eV": 6.07, "gap_type": "indirect, but nearly direct", "valence_top_at": "R", "conduction_bottom_at": "Γ", "least_direct_gap_eV": 6.1, "least_direct_gap_at": "Γ", "numerical_error_eV": 0.13, "band_gap_with_spin_orbit_eV": 6.07, "band_gap_in_r²SCAN_eV": 2.96, "quasiparticle_weight_at_valence_top": 0.77, "quasiparticle_weight_at_conduction_bottom": 0.86}, "measured": ["Measured: band gap 9.0 eV (rutile)."], "ground_state": {"method": "r²SCAN+U", "program": "our DFT code", "energy_above_hull_meV_per_atom": 0, "band_gap_eV": 3.65, "magnetic_order": "antiferromagnetic"}, "notes_on_the_results": {"notes": ["Other k-points, in another valley or along a flat band, lie so near an edge in energy that whether the gap is direct is too close to tell.", "By their charge within the atoms' spheres, the states at the top are 78% Mn d and 18% F p, and those at the bottom 12% F s and 12% Mn s. At the bottom, most of the charge lies between the spheres. At the k-points that were calculated, the lowest empty level with 35% or more of its charge in d orbitals lies 2.30 eV above the bottom. It has 77% in them, with most on Mn. In r²SCAN that margin is 1.00 eV. In these runs r²SCAN's own gap is 2.96 eV, and these two states lie 3.02 eV apart in it. The electrons' permittivity ε∞, in the RPA on r²SCAN's orbitals, is 2.4 on the finest mesh. The quasiparticles' weights Z are 0.77 at the top and 0.86 at the bottom.", "Convergence: meshes of 8 and 16 k-points, with the screening and the empty bands cut off at 100 eV, put the two edge states 5.79 eV apart. Extrapolating the mesh changes that by −0.01 eV, and extrapolating the basis by +0.30 eV. These steps are numerical, and only their sum is G₀W₀'s gap. The basis's effect was found on a coarse mesh, with cutoffs of up to 400 eV, and carried to these states by a fit on their orbitals. The gap's numerical error is about ±0.13 eV, mostly from the basis.", "With spin–orbit coupling and the spins along c, the gap is 6.07 eV and the lowest empty d level lies 2.30 eV above the bottom. The shifts are those of like states in self-consistent r²SCAN+U, at the edges' k-points and others near them in energy. That run has a U of 4 eV, starts from the collinear filling of the d orbitals, and tries no other."]}, "run_times": {"this_property": ["Our DFT code, r²SCAN+U single point with band energies (6 atoms, 448 k-points, bands at 3 k-points, spin-polarised): 6 s on 4 vCPUs (AMD EPYC)."]}}